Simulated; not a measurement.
{"formula": "Y2Mg3Pt4", "space_group": "P2_1/c", "property": "relaxed structure and formation energy", "method": {"name": "r²SCAN", "program": "our DFT code", "known_error": "On alloys and other crystals with few anions or none in our tests, it missed measured formation enthalpies by 0.05 eV per atom and volumes by 1.5% on average. Its competing phases and elements may have used any of our builds. Put on one zero, their energies agreed within 0.13 meV per atom in nine of ten, but about one magnetic run in fifty ended in another state."}, "notes": ["A learned potential took the relaxation's first steps, and DFT finished it. No distortion of lower symmetry was looked for, except any that an order of spins or orbitals brings, so the crystal may be unstable against one.", "The values with spin–orbit coupling rest on a further run, with no atom moved. All the others leave it out. In our tests on six compounds, our DFT code and VASP differed by 0.01 eV per atom on average in the coupling's effect on the formation energy.", "The hull is built from a list of measured and predicted phases of these elements, in the same method. Most of those were relaxed by a learned potential and then loosely by DFT, which in a few left the potential's cell as it was.", "In our tests the cohesive energies of 22 transition metals missed by 0.4 eV per atom on average, and a compound carries its elements' errors in proportion.", "The states at the Fermi level are averaged over about 0.1 eV.", "A label such as Mg1 counts that element's sites, in the structure's order.", "The formation energy is relative to hcp Y (ferromagnetic in r²SCAN, unlike the real metal; the moments lower that metal by about 40 meV per Y atom), hcp Mg and fcc Pt.", "Our list of phases has no other structure of this formula, so none was compared."], "structure": {"cell": {"a": 7.252, "b": 7.247, "c": 7.108, "beta": 110.08}, "sites": [["Y", "4e", 0.3098, 0.1745, 0.4441], ["Mg", "2a", 0, 0, 0], ["Mg", "4e", 0.2444, 0.6702, 0.254], ["Pt", "4e", 0.0129, 0.1362, 0.6356], ["Pt", "4e", 0.4246, 0.538, 0.6544]], "relaxed_in": "r²SCAN", "before_relaxation": {"source": "a calculated one from the Alexandria database", "space_group": "P2_1/c", "cell": {"a": 7.305, "b": 7.291, "c": 7.153, "beta": 110.25}, "sites": [["Y", "4e", 0.3089, 0.1738, 0.4449], ["Mg", "2a", 0, 0, 0], ["Mg", "4e", 0.2456, 0.6691, 0.2537], ["Pt", "4e", 0.0109, 0.1361, 0.6364], ["Pt", "4e", 0.4244, 0.5383, 0.6548]]}}, "values": {"formation_energy_eV_per_atom": -1.029, "energy_above_hull_meV_per_atom": 26, "cohesive_energy_eV_per_atom": 5.04, "band_gap_eV": 0.0, "states_at_fermi_level_per_eV_per_atom": 0.37, "unenhanced_sommerfeld_coefficient_mJ_per_K2_per_mol_of_atoms": 0.87, "density_g_per_cm3": 9.76, "volume_Å3_per_atom": 19.49, "magnetic_order": "none", "formation_energy_with_spin_orbit_eV_per_atom": -0.987, "band_gap_with_spin_orbit_eV": 0.0, "states_at_fermi_level_with_spin_orbit_per_eV_per_atom": 0.38, "dimensions_of_bonding": 3, "is_polar": false, "nearest_neighbours_Å": {"Mg–Pt": 2.66, "Y–Pt": 2.84}, "neighbours": {"Y": "7 Pt at 2.84 to 3.16 Å, 4 Mg at 3.37 to 3.47 Å and 3 Y (1 at 3.62 and 2 at 3.72 Å)", "Mg1": "6 Pt (4 at 2.80 and 2 at 2.91 Å), 4 Mg (2 at 3.14 and 2 at 3.15 Å) and 4 Y (2 at 3.37 and 2 at 3.43 Å)", "Mg2": "6 Pt at 2.66 to 2.86 Å, 2 Mg at 3.14 and 3.15 Å and 2 Y at 3.40 and 3.47 Å", "Pt1": "5 Mg at 2.66 to 2.80 Å, 1 Pt at 2.72 Å and 3 Y (1 at 2.84, 1 at 2.93 and 1 at 3.16 Å)", "Pt2": "4 Mg at 2.70 to 2.91 Å, 1 Pt at 2.82 Å and 4 Y at 2.91 to 3.08 Å"}, "lowest_mixture_of_other_formulas": [{"formula": "Mg3Pt2", "space_group": "C2/c", "share_of_atoms": 0.556, "formation_energy_eV_per_atom": -0.82, "structure_is_from": "our own calculations"}, {"formula": "YPt", "space_group": "Pnma", "share_of_atoms": 0.444, "formation_energy_eV_per_atom": -1.351, "structure_is_from": "the Materials Project"}], "energy_above_that_mixture_meV_per_atom": 26}, "notes_on_the_results": {"notes": ["The relaxed crystal is itself among the listed phases, one from Alexandria.", "No lower state came from starting with parallel spins."]}, "run_times": {"relaxation_and_ground_state": ["The learned potential PET-MAD, first guess at the structure, which DFT may not use (18 atoms): 14 s on 4 vCPUs (AMD EPYC).", "Our DFT code, r²SCAN single point (18 atoms, 36 k-points, spin-polarised): 22 s on 4 vCPUs (AMD EPYC).", "Our DFT code, r²SCAN single point, 4 runs (18 atoms): from 7 s (96 k-points, light settings) to 27 s (280 k-points) on 16 vCPUs, summing to 69 s.", "Our DFT code, r²SCAN relaxation (18 atoms, 120 k-points, 5 steps): 33 s on 16 vCPUs (Intel Xeon).", "Our DFT code, r²SCAN single point with band energies (18 atoms, 150 k-points, bands at 199 k-points): 20 s on 16 vCPUs (AMD EPYC).", "Our DFT code, r²SCAN single point with density of states (18 atoms, 48 k-points, 384-point k-mesh for the density of states): 17 s on 16 vCPUs (AMD EPYC).", "Our DFT code, r²SCAN+SOC single point with density of states (18 atoms, 48 k-points, 384-point k-mesh for the density of states): 66 s on 16 vCPUs (AMD EPYC).", "Together these used 57 vCPU-minutes."]}}